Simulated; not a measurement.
{"formula": "Ag3Ga3Al2", "space_group": "C2/m", "property": "orbital make-up of the electronic states", "method": {"name": "r²SCAN, with Löwdin's projections of the states", "program": "our DFT code", "known_error": "In our tests on 61 crystals, our DFT code and VASP agreed within 0.05 eV on a centre and 1 point on a share nine times in ten, but another choice of orbitals often changes a share by 10 to 60% of itself, and typically moves a centre by 0.1 eV, or by 0.3 for an early metal's d and 0.7 for a metal's p."}, "notes": ["Our DFT code projects the states on free atoms' orbitals, made orthogonal by Löwdin's method, and our own script averages over energy, so counts and shares are approximate.", "A shell's centre is the mean energy of the middle 80% of its filled states, over all its element's atoms, and its marks are the means around their 10% and 90% points. Its count includes its share of the bonds, so a formally empty shell has one too.", "Energies are from the Fermi level, and states are counted down to −12 eV, or −17 for Ga 4s, Ga 4p and Al 3p. A shell may have gaps between its marks, so its centre is a mean and needn't be a level. Weight in a distant band can pull a mark far out, and the centre too.", "Densities of states are of both spins, and are converged to about 5%, except beside narrow peaks and in dips. Those at the Fermi level are averaged over about 0.1 eV, so beside a steep edge they take in its tail.", "The rest of the states lies in shells that aren't named, such as most elements' outer s, or in no orbital, as between the atoms. Most metals' empty p shells aren't projected on, so their neighbours' counts and shares take in part of that weight."], "values": {"filled_shells": {"Ag 4d": {"electrons_per_atom": 9.7, "centre_eV": -5.63, "lower_mark_eV": -6.7, "upper_mark_eV": -4.4}, "Ga 4s": {"electrons_per_atom": 1.3, "centre_eV": -6.1, "lower_mark_eV": -9.3, "upper_mark_eV": -1.3}, "Ga 4p": {"electrons_per_atom": 2.2, "centre_eV": -3.53, "lower_mark_eV": -7.8, "upper_mark_eV": -0.6}, "Al 3p": {"electrons_per_atom": 2.2, "centre_eV": -3.96, "lower_mark_eV": -8.2, "upper_mark_eV": -0.7}}, "states_at_the_fermi_level_per_eV_per_atom": 0.28, "mean_states_per_eV_per_atom_in_ranges_from_the_fermi_level": {"−1.5 to 0 eV": 0.33, "−0.3 to 0 eV": 0.29, "0 to 0.3 eV": 0.27, "0 to 1.5 eV": 0.34}, "shares_at_the_fermi_level_percent": {"Ga 4p": 40, "Al 3p": 25, "Ga 4s": 13, "Ag 4d": 7, "the rest": 15}, "states_at_the_fermi_level_per_eV_per_atom_of_its_element": {"Ag 4d": 0.05, "Ga 4s": 0.097, "Ga 4p": 0.3, "Al 3p": 0.29}}, "structure": {"cell": {"a": 12.402, "b": 4.454, "c": 6.154, "beta": 119.85}, "sites": [["Ag", "2a", 0, 0, 0], ["Ag", "4i", 0.1291, 0, 0.5888], ["Ga", "2d", 0, 0.5, 0.5], ["Ga", "4i", 0.3713, 0, 0.9848], ["Al", "4i", 0.242, 0, 0.3179]], "relaxed_in": "r²SCAN", "starting_structure": "a calculated one from the Alexandria database"}, "ground_state": {"method": "r²SCAN", "program": "our DFT code", "energy_above_hull_meV_per_atom": 132, "magnetic_order": "none"}, "notes_on_the_results": {"notes": ["Within 1.5 eV of the Fermi level the density of states, per eV and atom and averaged over about 0.1 eV, is highest (0.39) at +1.15 eV. Within 1.5 eV of the Fermi level it is lowest (0.26) at +0.25 eV."]}, "run_times": {"this_property": ["Our DFT code, r²SCAN single point with density of states (8 atoms, 567 k-points, 3,072-point k-mesh for the density of states): 75 s on 16 vCPUs (Intel Xeon)."]}}